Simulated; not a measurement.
{"formula": "BS", "space_group": "R-3m", "property": "Seebeck coefficient against doping and temperature", "of": {"carriers": "holes"}, "method": {"name": "Boltzmann equation at a constant relaxation time, on HSE06's bands with spin–orbit coupling, as our own script fitted them to its levels and r²SCAN's", "program": "The DFT code and BoltzTraP2 26.3.1"}, "notes": ["BoltzTraP2 interpolated the bands from 595 k-points that symmetry leaves distinct, and misses further points near the edges by about 1 meV.", "Each mass is that of one parabolic band with as many holes and the same conductivity or Seebeck coefficient.", "The values without an axis are for grains of all orientations side by side.", "While one sign of carrier conducts, the coefficient depends on how the relaxation time changes with energy, and not on its length. The second set of values has scattering in proportion to the density of states, which in doped crystals missed measurements by more, nearly always falling short, and sometimes had the wrong sign.", "The highest power factor is sought among the dopings of 10¹⁷ to 10²¹ per cm³ that give the coefficient the carriers' own sign, and leave the Fermi level within 0.5 eV of the gap.", "Doping only moves the Fermi level in the static crystal's bands, which is crude at 10²¹ per cm³. Phonon drag and polarons are left out, and whether the crystal can be so doped or so heated isn't calculated.", "The remaining notes are on the crystal's structure and ground state.", "The gap in r²SCAN+rVV10 is typically 20 to 30% too narrow, by our tests."], "caution": "Some of these results are doubtful; see the notes after them.", "structure": {"cell": {"a": 3.05, "c": 20.446}, "sites": [["B", "6c", 0, 0, 0.0415], ["S", "6c", 0, 0, 0.251]], "relaxed_in": "r²SCAN+rVV10", "starting_structure": "a calculated one from the Open Quantum Materials Database"}, "values": {"net_doping_per_cm3": [1e+18, 1e+19, 1e+20, 1e+21], "seebeck_coefficient_microvolt_per_K": {"300 K": [479, 283, 110, 25], "600 K": [565, 368, 179, 49], "900 K": [615, 418, 225, 72]}, "seebeck_coefficient_with_scattering_by_density_of_states_microvolt_per_K": {"300 K": [434, 241, 82, 14], "600 K": [522, 326, 143, 28], "900 K": [572, 375, 185, 44]}, "seebeck_coefficient_by_axis_microvolt_per_K": {"a": {"300 K": [485, 290, 116, 29], "600 K": [575, 377, 189, 57], "900 K": [628, 430, 237, 83]}, "c": {"300 K": [477, 281, 108, 23], "600 K": [562, 364, 176, 46], "900 K": [611, 413, 220, 67]}}, "conductivity_over_relaxation_time_1e18_per_ohm_m_s": {"300 K": [0.048, 0.47, 4.7, 41], "600 K": [0.046, 0.46, 4.6, 40], "900 K": [0.045, 0.45, 4.4, 40]}, "conductivity_over_relaxation_time_by_axis_1e18_per_ohm_m_s": {"a": {"300 K": [0.017, 0.17, 1.7, 19], "600 K": [0.017, 0.17, 1.8, 19], "900 K": [0.018, 0.18, 1.8, 19]}, "c": {"300 K": [0.11, 1.1, 11, 85], "600 K": [0.1, 1.0, 10, 84], "900 K": [0.1, 0.99, 9.8, 82]}}, "fermi_level_below_the_valence_band_top_eV": {"300 K": [-0.08, -0.02, 0.08, 0.4], "600 K": [-0.21, -0.09, 0.05, 0.39], "900 K": [-0.37, -0.19, 0.01, 0.38]}, "conductivity_mass_in_electron_masses": {"300 K": [0.59, 0.59, 0.6, 0.69], "600 K": [0.61, 0.61, 0.62, 0.7], "900 K": [0.63, 0.63, 0.64, 0.71]}, "seebeck_mass_in_electron_masses": {"300 K": [0.89, 0.89, 0.87, 0.82], "600 K": [0.87, 0.87, 0.86, 0.83], "900 K": [0.86, 0.86, 0.85, 0.83]}, "highest_power_factor_over_relaxation_time_1e10_W_per_m_K2_s": {"300 K": 5.8, "600 K": 15, "900 K": 26}, "doping_at_that_power_factor_per_cm3": {"300 K": 7e+19, "600 K": 2e+20, "900 K": 3e+20}, "seebeck_coefficient_at_that_power_factor_microvolt_per_K": {"300 K": 138, "600 K": 140, "900 K": 144}, "gap_of_these_bands_eV": 2.95}, "ground_state": {"method": "r²SCAN+rVV10", "program": "dft", "energy_above_hull_meV_per_atom": 0, "magnetic_order": "none"}, "notes_on_the_results": {"notes": ["The bands are r²SCAN's, corrected by a fit to HSE06's own levels at 62 k-points. Near the edges the fit misses a point that is left out of it by about 2 meV, on average.", "The bands have a gap of 2.95 eV, against a gap of 2.26 eV in r²SCAN with spin–orbit coupling.", "Within 0.3 eV of their top, the valence bands have maxima at the zone-boundary point k = (0, 0, 1.5) (one valley). Here k is in the reciprocal axes of the conventional cell. Valleys with a barrier of under 15 meV between them count as one."], "on_the_method": {"known_error": "In our only tests with gaps over 1 eV in r²SCAN, on three oxides and TiCoSb, whose gaps reach 2.2 eV, it fell short of all 14 measured coefficients, typically by a third."}}, "run_times": {"this_property": ["r²SCAN single point, 2 runs (4 atoms): 2 s (200 k-points) and 3 s (722 k-points) on 4 vCPUs (Intel Xeon 6975P-C).", "r²SCAN single point with band energies, 2 runs (4 atoms, 200 k-points): 5 s (bands at 34 k-points) and 12 s (bands at 105 k-points) on 4 vCPUs (Intel Xeon).", "r²SCAN+SOC single point with band energies, 5 runs (4 atoms, 200 k-points): from 5 s (bands at 14 k-points) to 8 s (bands at 80 k-points) on 4 vCPUs (AMD EPYC), summing to 29 s.", "r²SCAN+SOC single point with band energies, 2 runs (4 atoms, 200 k-points): 8 s (bands at 257 k-points) and 10 s (bands at 256 k-points) on 16 vCPUs (AMD EPYC).", "Gaussian-process model of a hybrid's correction to the bands, 3 runs: 1 s each on 4 vCPUs (Intel Xeon), summing to 3 s.", "HSE06+SOC single point with band energies, 2 runs (4 atoms, 100 k-points, light settings): 14 s (bands at 28 k-points) and 28 s (bands at 20 k-points) on 16 vCPUs (AMD EPYC).", "BoltzTraP2, band interpolation and Boltzmann transport (4 atoms, 4 bands, 595 irreducible k-points): 38 s on 4 vCPUs (Intel Xeon).", "BoltzTraP2, band interpolation and search for valleys (4 atoms, 4 bands, 595 irreducible k-points): 35 s on 4 vCPUs (Intel Xeon).", "Together these used 24 vCPU-minutes."]}}